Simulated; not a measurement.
{"material": "amorphous Ti₈₅Bi₁₀W₅ oxide", "nominal_atomic_percent": {"Bi": 3.33, "O": 66.67, "Ti": 28.33, "W": 1.67}, "how_its_cells_were_made": "The learned potential PET-MAD-S 1.6 cooled 6 melts of about 100 atoms (starting temperature 2800 to 3400 K) at 61 to 75 K/ps, with its pressure corrected to DFT's, to 45% of their starting temperature, and then to 300 K in a few ps. VASP, in r²SCAN+rVV10 without spin, then relaxed each glass's atoms and volume at 0 K. Springs kept the hot anions from pairing. So fast a quench leaves more disorder than a real glass has, and the composition may really crystallise or unmix.", "cell": "Number 4 of 5. One cell's values scatter about the glass's.", "atoms_in_the_cell": {"Bi": 2, "O": 65, "Ti": 28, "W": 2}, "structure": {"method": "A learned potential's quench, last relaxed in r²SCAN+rVV10 by our DFT code.", "cubic_cell_side_angstrom": 10.409, "positions_angstrom": {"Bi": [[8.59, 4.83, 7.05], [1.81, 3.71, 7.98]], "O": [[5.28, 3.38, 10.26], [6.44, 0.88, 6.15], [6.97, 4.5, 3.98], [5.28, 7.66, 2.95], [7.09, 4.61, 8.72], [4.41, 5.15, 4.2], [9.45, 8.63, 6.19], [6.01, 5.75, 6.48], [8.89, 9.04, 1.38], [10.38, 5.58, 2.35], [1.42, 5.07, 10.37], [9.68, 1.0, 0.52], [1.34, 9.76, 4.51], [0.19, 7.85, 8.5], [3.15, 3.8, 1.84], [6.13, 10.28, 3.6], [2.48, 7.11, 3.0], [6.43, 9.38, 0.8], [4.58, 5.63, 8.74], [10.23, 0.99, 3.13], [8.24, 3.82, 1.79], [9.23, 1.26, 5.62], [4.67, 0.73, 0.46], [7.67, 2.06, 3.62], [9.09, 6.44, 0.16], [3.09, 5.06, 6.31], [10.33, 5.17, 8.26], [4.17, 10.32, 5.27], [5.04, 2.24, 2.49], [8.02, 6.89, 7.71], [10.02, 7.83, 3.59], [9.78, 3.46, 3.84], [2.38, 1.28, 1.57], [7.41, 1.34, 1.34], [8.85, 6.02, 4.93], [3.79, 9.56, 2.81], [9.05, 0.0, 8.51], [3.83, 8.84, 0.13], [1.26, 7.02, 5.62], [3.88, 7.64, 5.18], [3.69, 6.38, 0.91], [6.68, 0.77, 9.29], [2.13, 1.98, 4.09], [2.65, 2.53, 9.83], [5.3, 3.05, 7.41], [1.38, 9.41, 1.98], [8.19, 2.49, 7.91], [6.36, 6.6, 10.31], [0.4, 3.01, 1.36], [0.7, 0.15, 7.0], [1.93, 4.59, 3.86], [0.41, 2.22, 8.84], [4.51, 2.82, 5.1], [6.58, 8.25, 5.17], [1.68, 10.37, 9.62], [0.36, 3.01, 6.41], [7.69, 6.65, 2.59], [7.96, 8.61, 9.59], [2.53, 8.96, 7.12], [4.36, 0.29, 8.14], [1.4, 7.53, 0.37], [5.6, 8.32, 8.34], [8.49, 9.64, 3.99], [5.71, 4.87, 1.87], [2.82, 1.8, 7.0]], "Ti": [[7.6, 0.7, 4.8], [5.22, 9.77, 9.45], [6.65, 3.28, 2.6], [6.12, 6.61, 8.2], [4.6, 1.35, 6.39], [9.23, 2.14, 2.03], [2.33, 0.16, 7.92], [2.54, 6.25, 4.7], [3.33, 3.41, 3.69], [1.33, 4.53, 1.69], [10.0, 9.41, 2.77], [0.26, 2.22, 4.75], [0.24, 6.35, 9.67], [7.81, 7.51, 0.81], [8.92, 5.15, 3.26], [8.59, 7.88, 4.75], [6.52, 2.89, 8.75], [2.31, 0.2, 3.13], [4.76, 4.5, 6.12], [4.96, 5.39, 0.06], [1.13, 1.42, 0.08], [5.89, 0.39, 1.86], [5.91, 5.94, 3.26], [3.88, 2.36, 0.72], [1.07, 8.86, 6.06], [9.68, 1.48, 7.53], [9.03, 8.48, 8.06], [8.1, 0.01, 10.25]], "W": [[2.78, 7.98, 1.35], [5.01, 8.82, 4.44]]}}, "density": {"method": "The volume that VASP's r²SCAN+rVV10 gave after the learned potential's quench.", "known_error": "It was 4% from the measured density (root mean square) in 45 oxide glasses and dense films.", "g_per_cm3": 4.66}, "thermal_conductivity": {"method": "Calculated by the harmonic theory of Allen and Feldman, in r²SCAN+rVV10 without spin, by our plane-wave PAW DFT code. That relaxed the cell's atoms again at its volume, to 0.003 eV/Å, and found its force constants by perturbation theory, at 500 eV and Γ. They were interpolated to 4×4×4 wavevectors, with the long-ranged forces of the Born charges. A mode's diffusivity sums its couplings to the others by the heat flux, and we gave that sum's delta function a Gaussian's standard deviation of 1.2 meV, which is four spacings of the lower half of the modes. The modes have Bose–Einstein statistics, and the structure is frozen at every temperature. Anharmonicity, the long free paths of sound waves, any electrons' heat and a film's interfaces are left out.", "known_error": "It usually reads low, and it failed its check on films. For about 55 bulk oxide glasses at room temperature, it gave a median 0.8 of the measured value, and 0.65 to 1.1 for eight in ten. About a quarter of those were measured as diffusivities, which we multiplied by our own heat capacities. For 19 oxide and nitride films the median was 0.8 too, but that range was 0.5 to 1.6, and it predicted the changes between one laboratory's films no better than assuming none. In–Zn and In–Ga–Zn oxides read 0.45 to 0.75, and no oxide of Hf or Zr could be checked. Other temperatures are nearly unchecked, and the cold values can be much lower still, as Si₃N₄'s was at 100 K.", "at_300_k_w_per_m_k": 1.09, "along_x_y_and_z_at_300_k_w_per_m_k": [1.12, 1.11, 1.05], "by_temperature_w_per_m_k": {"100 K": 0.476, "150 K": 0.712, "200 K": 0.883, "250 K": 1.01, "300 K": 1.09, "400 K": 1.2, "500 K": 1.26, "600 K": 1.3}}, "dielectric_response": {"method": "Perturbation theory in r²SCAN+rVV10 by our DFT code, on a shifted 2×2×2 mesh, with the ions' part from the harmonic modes at Γ. One soft mode can dominate that part in a cell.", "known_error": "These weren't themselves checked against measurements. In 356 oxide cells both constants were a median 2% above those of a method in VASP, whose static constant erred by about 25% against measured oxides. That one was 1.6 to 1.8 times too high for five of nine films with much La or Zr, and only 0.4 to 0.6 of the four highest measured constants, those of Nb₂O₅, SrTa₂O₆, LaLuO₃ and a bismuth borate.", "electronic_dielectric_constant": 5.68, "static_dielectric_constant": 37.0, "mean_born_charges_e": {"Bi": 4.93, "O": -2.7, "Ti": 5.39, "W": 7.33}}, "notes_on_the_results": {"remarks": ["One melt gave no relaxation. The relaxation stalled."]}, "run_times": ["r²SCAN+rVV10 relaxation, perturbation theory with a field and Allen–Feldman sums in our DFT code (97 atoms): 585 s on 16 vCPUs (AMD EPYC)."]}